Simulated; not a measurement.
{"formula": "Na3BiHg2O6", "space_group": "C2/m", "property": "refractive index and optical absorption", "method": {"name": "r²SCAN by independent particles, moved to HSE06's gap, without excitons, local fields, phonons or spin–orbit coupling", "program": "dft", "known_error": "In our tests on 54 crystals with direct gaps over 1.2 eV, it missed the refractive index measured below the gap by 3% on average, while Abbe numbers were about a quarter too high, and absorption near the edge was often only half the measured."}, "notes": ["The onsets share the error of HSE06's gap. In our tests on 150 semiconductors to which it gave 1 to 4 eV, HSE06 missed the measured gap by 0.3 eV on average, and was up to about 1 eV too narrow in ionic ones."], "caution": "Some of these results are doubtful; see the notes after them.", "values": {"refractive_index_at_long_wavelengths": 2.14, "electronic_permittivity": 4.57, "refractive_index_at_589_nm": 2.28, "refractive_index_at_589_nm_by_polarisation": {"at 11° from c": 2.2, "at 11° from a": 2.3, "along b": 2.34}, "birefringence_at_long_wavelengths": 0.131, "birefringence_at_589_nm": 0.141, "abbe_number": null, "onset_of_direct_absorption_at_1_per_μm_eV": 1.97, "onset_above_band_gap_eV": 0.6, "onset_of_direct_absorption_at_10_per_μm_eV": 3.05, "direct_absorption_at_589_nm_per_μm": 1.2, "efficiency_of_an_ideal_solar_cell_0.5_μm_thick_by_direct_absorption_percent": 16.6}, "structure": {"cell": {"a": 5.982, "b": 10.066, "c": 5.856, "beta": 112.16}, "sites": [["Na", "2a", 0, 0, 0], ["Na", "4g", 0, 0.3279, 0], ["Bi", "2d", 0, 0.5, 0.5], ["Hg", "4h", 0, 0.1679, 0.5], ["O", "4i", 0.2741, 0, 0.7104], ["O", "8j", 0.2194, 0.3496, 0.7349]], "relaxed_in": "r²SCAN", "starting_structure": "a calculated one from the Alexandria database"}, "ground_state": {"method": "r²SCAN", "program": "dft", "energy_above_hull_meV_per_atom": 33, "magnetic_order": "none"}, "notes_on_the_results": {"notes": ["Every transition is moved up by 0.85 eV, which makes the least direct gap 1.45 eV, as in HSE06. The band gap in HSE06 is 1.37 eV, and without phonons nothing is absorbed between the two.", "The transition across r²SCAN's least direct gap, at Γ, is forbidden or nearly so: its Kane energy 2|p|²/m is under 0.01 eV. The first transition at that point whose mean Kane energy is 1 eV or more lies 1.23 eV higher.", "Direct absorption that is under 1 per μm, but can still matter in a thick piece, begins at the least direct gap of 1.45 eV.", "Some polarisation reaches 1 per μm at 1.78 eV, and at 2.66 eV all of them do, a spread of 0.88 eV. The first polarisation lies at 7° from a and the last nearly perpendicular to the ab plane, 78° apart.", "Up to 8 eV, the mean ε₂, smoothed by 0.1 eV, has peaks of 2.5 at 4.2 eV, 6.1 at 6.5 eV and 5.1 at 7.6 eV.", "Light of 589 nm lies above the direct gap, so the index there is the real part of a complex one, which we haven't tested and which can change fast with the wavelength. The mean index rises by 0.0933 from 656 to 486 nm, for an Abbe number of 13.7, which doesn't count, since the crystal absorbs at or near those wavelengths.", "Sunlight (AM1.5G) offers 33.9 mA/cm² above the band gap of 1.37 eV, of which a film 500 nm thick on a mirror, with no reflection at its front, absorbs 17.0 by direct transitions. With only the radiative loss of a perfect absorber with that gap, a film's efficiency would be 16.6%. That is as uncertain as the absorption near the edge.", "The shift exceeds the gap that it corrects, so the strength of the absorption near the edge is uncertain. If p, d or f levels of Bi and Hg form a band edge, spin–orbit coupling mixes them, which can brighten a weak or forbidden transition, though not one that parity forbids, and can shrink the spread between polarisations.", "The remaining notes are on the crystal's structure and ground state.", "At its size, the gap in r²SCAN is typically 20 to 40% too narrow, by our tests, and can be under half the real one."]}, "run_times": {"this_property": ["HSE06 single point with band energies (12 atoms, 100 k-points, bands at 6 k-points): 33 s on 16 vCPUs (Intel Xeon).", "r²SCAN single point with independent-particle optics (12 atoms, 6×6×6 k-mesh, 95 bands, k·p interpolation between the k-points): 1.8 min on 4 vCPUs (Intel Xeon).", "r²SCAN single point with independent-particle optics (12 atoms, 6×6×6 k-mesh, 1 k-point for the optics, 16 empty bands): 28 s on 4 vCPUs (Intel Xeon).", "Together these used 18 vCPU-minutes."]}}